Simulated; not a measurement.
{"formula": "Mn3CoP4", "space_group": "Pm", "property": "altermagnetism and spin splitting", "method": {"name": "r²SCAN", "program": "dft", "known_error": "Its classing of a given order agreed with a second analysis for all 137 antiferromagnets in our tests, so it is as sure as the calculated order and structure."}, "notes": ["The remaining notes are on the crystal's structure and ground state.", "r²SCAN puts the magnetic metals Cr, Fe and Co too low in energy beside many of their compounds, so one that has been made can seem unstable, most of all where that element is among its competing phases.", "r²SCAN can give a metal moments that are too large, or that the real one lacks, and can choose the wrong order."], "caution": "The crystal's structure or ground state is in some doubt; see the notes after the results.", "values": {"is_altermagnet": false, "largest_spin_moment_within_a_sphere_μB": 2.36}, "structure": {"cell": {"a": 5.173, "b": 3.235, "c": 5.778, "beta": 90.59}, "sites": [["Mn", "1a", 0, 0, 0], ["Mn", "1a", 0.4899, 0, 0.9027], ["Mn", "1b", 0.0003, 0.5, 0.3937], ["Co", "1b", 0.501, 0.5, 0.5022], ["P", "1a", 0.3122, 0, 0.2837], ["P", "1a", 0.7993, 0, 0.6231], ["P", "1b", 0.1883, 0.5, 0.7672], ["P", "1b", 0.6842, 0.5, 0.1345]], "relaxed_in": "r²SCAN", "starting_structure": "a calculated one from the Materials Project"}, "ground_state": {"method": "r²SCAN", "program": "dft", "energy_above_hull_meV_per_atom": 25, "magnetic_order": "antiferromagnetic"}, "notes_on_the_results": {"notes": ["In the calculated order, spins are parallel out to 2.60 Å, and opposed in all of the Mn1–Mn2 pairs at 2.69 Å and in none of the Mn1–Mn3 pairs at 2.79 Å. An element's sites are numbered as they come in the structure. The real crystal's pattern can be another.", "It isn't an altermagnet, since a translation takes one spin's atoms to the other's, which makes the two spins' bands the same at every k-point. None of the orders that were searched is one.", "The remaining notes are on the crystal's structure and ground state.", "Against the structure on which the magnetic orders were first compared, the lowest one's relaxation strains the crystal by up to 1.3% and shifts atoms by up to 0.05 Å."]}}